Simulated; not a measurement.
{"title": "Selective deposition: the packing of a layer of SiMe₂(NMe₂)₂ [bis(dimethylamino)dimethylsilane] on hydroxylated monoclinic ZrO₂(-111), with 4.5 bridging OH per nm²", "series": [{"series": "Selective deposition: a layer of SiMe₂(NMe₂)₂ [bis(dimethylamino)dimethylsilane] on each surface", "what_changes": "the surface"}, {"series": "Selective deposition: a layer of each inhibitor on hydroxylated monoclinic ZrO₂(-111), with 4.5 bridging OH per nm²", "what_changes": "the inhibitor"}], "layer": "a layer of SiC₄H₁₂N from SiMe₂(NMe₂)₂, held by Si–O and N–Zr bonds, in place of some of the face's H", "equation": "SiMe₂(NMe₂)₂ + H* → SiC₄H₁₂N* + C₂H₇N", "notation": "A star marks what is bound to the surface.", "method": {"slab": "The slab was cut from the bulk crystal, with 3 trilayers, of which the lowest is held. Water was split on it, at places that were sought with the learned potential PET-MAD and ranked in r²SCAN+rVV10. Its back has the same ending, which is held too. For this record DFT relaxed all but the 45 held atoms of the slab's 126 (Zr₃₆H₁₂O₇₈), in a periodic cell of 11.97 by 12.18 Å at 114° (1.33 nm²) that is 27.5 Å high.", "dft": "Plane-wave PAW DFT, with a cutoff of 540 eV (around which the plane waves fade out), the Γ point alone, Gaussian smearing of 0.01 eV and a dipole correction. Each gas is one molecule in a box, at the same cutoff. Structures were converged on r²SCAN+rVV10's own forces, nearly always to 0.04 eV/Å, and to 0.1 unless a doubt says otherwise, by our optimiser, in which a learned potential only chooses the next point. Each energy is then a single point with a search for lower electronic states, magnetic ones included. The values in HSE06-D3(BJ), optB88-vdW, rev-vdW-DF2 and ωB97M-V are such single points on r²SCAN+rVV10's structures, and not those methods' own minima or saddles.", "form": "Its form is the product of a first reaction on the clean face: exchange of its NMe₂ with the face's O–H. Our rule on r²SCAN+rVV10's rates picked it as the likeliest to last, of the forms that were calculated.", "search": "Molecules were added one at a time, from 333 starts in all, which the potential PET-MAD (PET-MAD-S 1.6, learned from r²SCAN without spin), with D3(BJ) added, relaxed and ranked. In that search each took the lowest site that was left, and the earlier ones kept theirs, though DFT may have preferred other sites at each coverage. The best were also annealed from 450 K with a second learned potential. At each listed coverage DFT took a few steps from the best few of each search, and relaxed the lowest. A lower packing may exist.", "lower_forms": "In r²SCAN+rVV10, the search for a precursor's reactions on this layer found the cell with 3 molecules 0.27 eV lower. DFT relaxed each such form, in which molecules or protons have moved. The energies below are the lowest forms', but the structures, their other properties and the run times are the first search's."}, "known_errors": ["This method's transition states missed our check against measurements: r²SCAN+rVV10 put 18 of 19, mostly of small molecules on silicon and metals, lower against the gas than experiments do, and was off by 0.38 eV on average (76% of their mean size, or 3.7 decades in a rate at 250 °C), and rev-vdW-DF2 by 0.30 eV (59%). A second check judged r²SCAN+rVV10's mean errors by pass marks that we fixed beforehand. Its measurements are mostly of small molecules, and its desorptions mostly of weakly bound ones, near 200 K. The 55 free-energy barriers to desorption from metals were 22% off, mostly too high, which passes, but is no better than guessing one value for all (rev-vdW-DF2 was 30% off, mostly too low, and misses). Without Au and Ag r²SCAN+rVV10's error is 32%, which would miss. The 31 on bare oxides and graphite were 18% off, which passes (rev-vdW-DF2 was 29% off, and misses). The 20 prefactors of desorption were 1.5 decades off, mostly too high, which only just passes, but is no better than guessing one value for all. The 16 free-energy barriers to a first reaction on metals were 26% off, mostly too low, which misses (rev-vdW-DF2 was 26% off, mostly too low, and misses). The 14 free-energy barriers to a layer's decomposition on metals were 51% off, mostly too high, which misses, and is no better than guessing one value for all (rev-vdW-DF2 was 50% off, and misses). The worst was four times too high, in a perfect layer that left its fragments no free site, and 3 more layers gave no value. The 10 chances that a precursor reacts at a collision were 4.2 decades off, too high in 8, which misses, and is no better than guessing one value for all (rev-vdW-DF2 was 4.0 decades off, too high in 8, and misses). About half of those references are our estimates from the dose that saturates a face, whereas the calculation is for its best site. The 12 chances that H₂ or CH₄ reacts at a collision with a metal were 1.6 decades off, too high in 12, which passes (rev-vdW-DF2 was 1.0 decades off, too high in 10, and passes). The 43 full layers' densities were 27% off, which misses. On metals the outcome was right for 42 of 43 molecules that react on heating, and 18 of 27 that leave whole, which misses. Another 5 of its slowest cases hadn't ended. No rate was checked for a precursor of Mo, Ru or Hf, on a native oxide, or for any precursor on a layer.", "Of 30 random early layers that were searched again, twice as hard and from another seed, 28 (nine on conductors) were compared in r²SCAN+rVV10, as the other two had since been given another form. The full layer's count changed in 10 (36%), by one molecule in seven and by two in three, so its density is rough. At the same coverage the mean energy of adding moved by 0.05 eV on average (4% of its mean size), either way. The first molecule's moved by over 0.1 eV in five, and by 0.69 eV (32%) at most.", "Every OH bridges two Zr, whereas half of those on the like face of HfO₂ are terminal, so the two differ in their sites as well as their cation.", "Every molecule takes one form, that of the first on the clean face, and counts only if it lies about as close to the face as that. Later reactions, such as further bonds to the face or cross-links, are left out, as are the barriers to adding each molecule. The cell holds a whole number of molecules, so the density comes in steps of 0.75 per nm². A real layer has disorder and gaps that so small a cell can't show.", "Energies are electronic ones, extrapolated to no smearing, with no zero-point, thermal or entropy terms and no spin–orbit coupling. They hold for this slab and coverage, and the slab's size wasn't varied for this case.", "These are calculated steps on ideal slabs, and no forecast of whether or where a film grows, even where the methods agree. A rule that we built on such steps called 22 of 50 published cases of selective deposition rightly (44%), where always saying “no selectivity” gets 25."], "coverages": {"about": "An energy of adding is the equation's, for each molecule that was added since the row before, and is negative where that is favourable. Heights are those of each molecule's top atom above the clean face's four highest heavy atoms. The hidden share and the widest opening (a circle's diameter) are of the molecules' van der Waals spheres, seen from straight above. The spacing is the mean distance to the nearest molecule's foot. Charges are Bader's, for each molecule's largest fragment. All but the energies are r²SCAN+rVV10's.", "in_order": [{"molecules": 0, "per_nm2": 0.0, "protons_on_the_face": {"O–H": 6}, "dipole_e_Å": -0.01, "levels_from_the_vacuum_eV": {"highest_filled": -6.53, "lowest_empty": -2.09}}, {"molecules": 1, "per_nm2": 0.8, "energy_of_adding_eV": {"r²SCAN+rVV10": -1.61, "rev-vdW-DF2": -1.39, "optB88-vdW": -1.58, "HSE06-D3(BJ)": -1.72, "ωB97M-V": -1.71}, "bonds_to_the_face": {"Si–O": {"for_each_molecule": 1.0, "mean_Å": 1.61}, "N–Zr": {"for_each_molecule": 1.0, "mean_Å": 2.56}}, "heights_Å": [3.6], "spacing_Å": 12.0, "hidden_share": 0.32, "widest_opening_Å": 6.6, "charge_e": 0.88, "protons_on_the_face": {"O–H": 5}, "dipole_e_Å": 0.39, "levels_from_the_vacuum_eV": {"highest_filled": -6.0, "lowest_empty": -1.59}}, {"molecules": 2, "per_nm2": 1.5, "bonds_to_the_face": {"Si–O": {"for_each_molecule": 1.0, "mean_Å": 1.62}, "N–Zr": {"for_each_molecule": 1.0, "mean_Å": 2.65}}, "heights_Å": [4.0, 4.0], "spacing_Å": 6.8, "hidden_share": 0.6, "widest_opening_Å": 6.4, "charge_e": 0.87, "protons_on_the_face": {"O–H": 4}, "dipole_e_Å": 0.21, "levels_from_the_vacuum_eV": {"highest_filled": -5.99, "lowest_empty": -1.78}}, {"molecules": 3, "per_nm2": 2.3, "is": "the full layer", "energy_of_adding": "In r²SCAN+rVV10 it's -1.55 eV between the first search's packings, and -1.82 between the lowest forms found. What lowered one of the two cells may lower the other too, so it probably lies between those.", "bonds_to_the_face": {"Si–O": {"for_each_molecule": 1.0, "mean_Å": 1.61}, "N–Zr": {"for_each_molecule": 1.0, "mean_Å": 2.64}}, "heights_Å": [3.9, 4.0, 4.0], "spacing_Å": 6.6, "hidden_share": 0.89, "widest_opening_Å": 1.6, "charge_e": 0.86, "protons_on_the_face": {"O–H": 3}, "dipole_e_Å": 0.41, "levels_from_the_vacuum_eV": {"highest_filled": -5.8, "lowest_empty": -1.52}}, {"molecules": 4, "per_nm2": 3.0, "is": "one more than the full layer", "energy_of_adding": "In r²SCAN+rVV10 it's +0.50 eV between the first search's packings, and +0.77 between the lowest forms found. What lowered one of the two cells may lower the other too, so it probably lies between those.", "bonds_to_the_face": {"Si–O": {"for_each_molecule": 1.0, "mean_Å": 1.63}, "N–Zr": {"for_each_molecule": 0.2, "mean_Å": 2.49}}, "heights_Å": [4.0, 4.4, 4.5, 5.1], "spacing_Å": 5.4, "hidden_share": 0.99, "widest_opening_Å": 0.5, "charge_e": 0.84, "protons_on_the_face": {"O–H": 2}, "dipole_e_Å": 0.19, "levels_from_the_vacuum_eV": {"highest_filled": -4.72, "lowest_empty": -1.85}}]}, "full_layer": {"criterion": "By our own criterion the layer is full once further molecules would each gain over 0.5 eV less than the first, on average. That is the least limit that we use.", "molecules": 3, "per_nm2": 2.3, "count_by_each_method_among_the_listed_coverages": {"r²SCAN+rVV10": 3, "rev-vdW-DF2": 3, "optB88-vdW": 3, "HSE06-D3(BJ)": 3, "ωB97M-V": 3}}, "values": [{"quantity": "the energy of adding the first molecule", "eV": {"r²SCAN+rVV10": -1.61, "rev-vdW-DF2": -1.39, "optB88-vdW": -1.58, "HSE06-D3(BJ)": -1.72, "ωB97M-V": -1.71}, "agreement": "The slab's 5 methods with dispersion agree on the sign, and span 0.33 eV, or 20% of r²SCAN+rVV10's value."}, {"quantity": "the mean energy of adding a molecule, up to the full layer", "eV": {"r²SCAN+rVV10": -1.71, "rev-vdW-DF2": -1.5, "optB88-vdW": -1.73, "HSE06-D3(BJ)": -1.92, "ωB97M-V": -1.84}, "agreement": "The slab's 5 methods with dispersion agree on the sign, and span 0.42 eV, or 25% of r²SCAN+rVV10's value."}], "structure": {"about": "The full layer as r²SCAN+rVV10 relaxed it, in Å, without the hydrogens on carbon. The vacuum lies along +z.", "cell_in_the_plane": [[11.97, 0.0], [-4.98, 11.11]], "molecules": ["Si 3.30 5.46 17.47; C 2.54 5.41 19.19; C 4.61 4.12 17.43; C 3.10 8.11 17.56; N 4.10 7.06 17.24; C 5.26 7.27 18.13", "Si -3.02 1.74 17.43; C -3.75 1.66 19.15; C -1.68 0.42 17.38; C -3.30 4.38 17.54; N -2.27 3.37 17.20; C -1.11 3.62 18.07", "Si -2.73 10.68 17.62; C -3.05 12.39 18.28; C -3.29 9.48 18.95; C -0.12 11.47 18.08; N -0.96 10.52 17.33; C -0.53 9.15 17.69"], "atoms_of_the_face_that_they_are_bonded_to": "Zr -1.28 3.59 14.72; Zr 5.04 7.29 14.75; Zr -0.60 10.96 14.82; O -3.45 10.31 16.23; O 7.72 1.58 16.38; O 2.08 5.33 16.42"}, "run_times": ["search for a layer's packing with the learned potential PET-MAD and D3(BJ), 4 runs (144 to 198 atoms): 512 to 790 s each on 32 vCPUs (AMD EPYC, Intel Xeon).", "r²SCAN+rVV10 relaxation, with the learned potential PET-MAD choosing the steps, 3 runs (126 to 160 atoms): 34 to 156 s each on 16 vCPUs (AMD EPYC).", "r²SCAN+rVV10 single point, with a search for lower electronic states, 7 runs (126 to 194 atoms): 116 to 169 s each on 16 vCPUs (AMD EPYC).", "anneals by molecular dynamics, and relaxations with a learned potential, and not DFT, 4 runs (143 to 194 atoms): 134 to 142 s each on one shared H100.", "r²SCAN+rVV10 start of a relaxation, with the learned potential PET-MAD choosing the steps, 20 runs (143 to 194 atoms): 55 to 275 s each on 16 vCPUs (AMD EPYC, Intel Xeon).", "r²SCAN+rVV10 relaxation of a molecule in the DFT code, with the learned potential PET-MAD choosing the steps, 2 runs (10 to 27 atoms): 36 to 41 s each on 8 vCPUs (AMD EPYC).", "r²SCAN+rVV10 single point of a molecule in the DFT code, with a search for lower electronic states, 2 runs (10 to 27 atoms): 37 to 43 s each on 8 vCPUs (AMD EPYC).", "search for a layer's weakest molecule with the learned potential PET-MAD and D3(BJ) (180 atoms): 88 s on 16 vCPUs (AMD EPYC).", "rev-vdW-DF2 single point, with a search for lower electronic states, 5 runs (126 to 194 atoms): 61 to 85 s each on 16 vCPUs (AMD EPYC).", "optB88-vdW single point, with a search for lower electronic states, 5 runs (126 to 194 atoms): 63 to 79 s each on 16 vCPUs (AMD EPYC).", "HSE06-D3(BJ) single point, with a search for lower electronic states, 4 runs (126 to 194 atoms): 20 to 28 s each on one H100.", "ωB97M-V single point, with a search for lower electronic states, 4 runs (126 to 194 atoms): 45 to 56 s each on one H100.", "HSE06-D3(BJ) single point, with a search for lower electronic states (160 atoms): 22 s on one H200.", "ωB97M-V single point, with a search for lower electronic states (160 atoms): 52 s on one H200.", "rev-vdW-DF2 single point of a molecule in the DFT code, with a search for lower electronic states, 2 runs (10 to 27 atoms): 18 to 36 s each on 8 vCPUs (AMD EPYC).", "optB88-vdW single point of a molecule in the DFT code, with a search for lower electronic states, 2 runs (10 to 27 atoms): 18 to 37 s each on 8 vCPUs (AMD EPYC).", "HSE06-D3(BJ) single point of a molecule in the DFT code, with a search for lower electronic states (27 atoms): 10 s on one H200.", "ωB97M-V single point of a molecule in the DFT code, with a search for lower electronic states (27 atoms): 15 s on one H200.", "HSE06-D3(BJ) single point of a molecule in the DFT code, with a search for lower electronic states (10 atoms): 21 s on 8 vCPUs (AMD EPYC).", "ωB97M-V single point of a molecule in the DFT code, with a search for lower electronic states (10 atoms): 65 s on 8 vCPUs (AMD EPYC)."]}